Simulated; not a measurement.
{"formula": "BaSr7Co2Fe6O24", "space_group": "Amm2", "property": "Bader charges", "method": {"name": "r²SCAN+U (U = 2.3 eV on Co and 2.5 eV on Fe), with Bader's analysis of the density", "program": "our DFT code", "known_error": "In our tests on over 100 crystals, our DFT code's and VASP's mean charges of an element differed by 0.01 e in the median, and by about 0.3 e at most, in perchlorates, where our DFT code's match a calculation with all the electrons."}, "notes": ["A Bader charge is not an oxidation state: in a salt it's usually smaller, and in an alloy it also counts how the atoms share the space.", "Our own script averages the atoms' charges, and gives any maximum of the density on a bond between two like atoms of a non-metal or metalloid to those atoms.", "Electrons between the atoms, as in an electride, count as an atom's unless the density has a maximum there.", "The remaining notes are on the crystal's structure and ground state.", "r²SCAN+U can choose the wrong magnetic order, or give one to a crystal that really has none."], "caution": "The crystal's structure or ground state is in some doubt; see the notes after the results.", "structure": {"cell": {"a": 7.663, "b": 10.96, "c": 10.945}, "sites": [["Ba", "2a", 0, 0, -0.0014], ["Sr", "2a", 0, 0, 0.4982], ["Sr", "2b", 0.5, 0, 0.4979], ["Sr", "2b", 0.5, 0, 0.9979], ["Sr", "4d", 0, 0.2502, 0.2482], ["Sr", "4e", 0.5, 0.2501, 0.248], ["Co", "4c", 0.2511, 0, 0.2492], ["Fe", "4c", 0.2511, 0, 0.747], ["Fe", "8f", 0.2512, 0.2487, 0.4981], ["O", "2a", 0, 0, 0.2518], ["O", "2a", 0, 0, 0.7449], ["O", "2b", 0.5, 0, 0.2482], ["O", "2b", 0.5, 0, 0.7464], ["O", "4d", 0, 0.2463, 0.4979], ["O", "4e", 0.5, 0.2482, 0.4979], ["O", "8f", 0.2508, 0.1277, 0.3766], ["O", "8f", 0.2505, 0.1237, 0.623], ["O", "8f", 0.2542, 0.131, 0.1217], ["O", "8f", 0.2545, 0.1263, 0.8707]], "relaxed_in": "r²SCAN+U (U = 2.3 eV on Co and 2.5 eV on Fe)", "starting_structure": "a calculated one from the Materials Project"}, "values": {"mean_charges_e": {"Ba": 1.57, "Sr": 1.64, "Co": 1.76, "Fe": 1.96, "O": -1.18}, "mean_basin_volumes_Å3": {"Ba": 19.4, "Sr": 15.0, "Co": 7.2, "Fe": 6.6, "O": 11.7}}, "ground_state": {"method": "r²SCAN+U", "program": "our DFT code", "energy_above_hull_meV_per_atom": 33, "magnetic_order": "ferromagnetic"}, "notes_on_the_results": {"notes": ["The remaining notes are on the crystal's structure and ground state.", "The crystal comes out as a metal with its U, which suits insulators: a U favours moments, and an order of charges or orbitals that would open a gap can be missed."]}, "run_times": {"this_property": ["Our DFT code, r²SCAN+U single point with Bader charges (40 atoms, 256 k-points, spin-polarised): 6.2 min on 16 vCPUs (AMD EPYC)."]}}